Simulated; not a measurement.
{"material": "NbZn₃ on Ge(111)", "family": "metallic compounds on silicon and germanium", "design": {"semiconductor": "Ge", "face": "(111)", "contact": "NbZn3"}, "name": "NbZn₃ on Ge(111)", "semiconductor": "Ge", "semiconductor_face": "(111)", "contact": "NbZn3", "contact_structure": "relaxed from COD 2310977", "contact_space_group": "Pm-3m", "spin": "none, so any magnetic order is left out", "terminating_element": null, "segregated_element": null, "method": "Periodic cells of alternating semiconductor and contact, each with two interfaces and its own orientation of the contact, which takes the strain. The learned potential PET-MAD chose each cell's endings and arrangement. Our DFT code then relaxed all but the semiconductor's middle in r²SCAN (PAW, 480 eV). A barrier joins r²SCAN's Fermi level to the bulk's HSE06 band edges through the electrostatic potential in that middle, with spin–orbit coupling in the valence edge. It and the interface energy are means of the cell's two interfaces. The interface energy is against the bulk semiconductor and the strained contact, whose strain energy is the learned potential's, at the chemical potentials given, which are in the middle of any range that is left free, and against the pure element for any added atoms. That with no reservoir has each cell at the potentials that favour it least, of those that the two crystals allow. A relaxation has settled once its forces are under 0.12 eV/Å and the next step promises under 0.03 eV, or once they are under 0.35 eV/Å and two steps have gained under 0.03 eV.", "check_against_measurements": {"summary": "This method failed its comparison with measurements on such contacts. Against published barriers of 12 compound contacts on Si and Ge, half of them sputtered nitrides and most with one reading, it was 0.30 eV off (root mean square). The difference between two contacts was 0.36 eV off, which is worse than the 0.26 eV of predicting none, and had the right sign in only 7 of 18 pairs that differ by 0.2 eV or more. Three of the nitrides, including the worst miss, had an amorphous layer at the interface, which the calculation lacks, but it fails without them too. SiGe and interface energies are unchecked. So these values are this method's, and aren't known to be a real contact's.", "properties": {}}, "known_limit": "In the comparison with measurements, six of the seven contacts on Ge whose electron barriers were calculated under 0.35 eV measure 0.49 to 0.60 eV. So a low calculated electron barrier on Ge, or a high one for holes, is probably not a real contact's.", "notes": ["every interface is clean and at 0 K; the search lets the outer 3 to 4 Å of each crystal mix, which for a reactive metal can take up most or all of the contact, as that may be only 11 Å thick", "the search is short and can miss the lowest arrangement, and the barriers have no image lowering or band bending", "the k-mesh is shifted to leave out the zone's centre, so states at a band's very edge aren't sampled; a negative barrier means that the Fermi level lies in the band, and its size is rough", "VASP supplied the band edges' small steps from the k-mesh to the true extrema, and the spin–orbit shift"], "caution": "Some of these results are doubtful; see the notes after them.", "electron_barrier_eV": 0.68, "hole_barrier_eV": -0.03, "hse06_band_gap_eV": 0.65, "interface_energy_J_per_m2": 0.86, "interface_energy_with_no_reservoir_J_per_m2": 0.86, "values_are": "means over the cells", "cells_without_a_result": 0, "barrier_standard_error_eV": 0.1, "barrier_standard_error_is": "from the 0.14 eV by which such a contact's cells usually scatter", "chemical_potentials_against_the_elements_eV": {"Ge": 0.0, "Nb": -0.41, "Zn": -0.14}, "cells": [{"contact_face": "(111)", "contact_strains_percent": [-3.8, -3.8], "area_angstrom2": 97.6, "formula": "Ge98Nb24Zn72", "electron_barrier_eV": 0.76, "hole_barrier_eV": -0.11, "interface_energy_J_per_m2": 0.81, "rough_electron_barriers_at_the_semiconductors_upper_and_lower_faces_from_the_field_in_its_middle_eV": [0.63, 0.89], "k_mesh": [4, 4, 1], "largest_force_eV_per_angstrom": 0.084, "relaxation_settled": true, "thickest_mixed_layer_angstrom": 2.3, "contact_atoms": 96, "contact_atoms_over_3.6_angstrom_from_the_semiconductors": 44, "structure_from_the_learned_potential": {"lattice_angstrom": [[-2.007, 10.427, 0.0], [-8.027, -6.951, 0.0], [1.821, 1.601, 37.787]], "species": ["Zn", "Zn", "Zn", "Zn", "Zn", "Zn", "Zn", "Zn", "Zn", "Zn", "Zn", "Zn", "Nb", "Nb", "Nb", "Nb", "Nb", "Nb", "Nb", "Nb", "Zn", "Zn", "Zn", "Ge", "Ge", "Zn", "Zn", "Ge", "Zn", "Ge", "Zn", "Zn", "Zn", "Ge", "Zn", "Zn", "Ge", "Zn", "Zn", "Ge", "Ge", "Ge", "Ge", "Ge", "Ge", "Ge", "Ge", "Ge", "Ge", "Ge", "Ge", "Ge", "Ge", "Ge", "Ge", "Ge", "Ge", "Ge", "Ge", "Ge", "Ge", "Ge", "Ge", "Ge", "Ge", "Ge", "Ge", "Ge", "Ge", "Ge", "Ge", "Ge", "Ge", "Ge", "Ge", "Ge", "Ge", "Ge", "Ge", "Ge", "Ge", "Ge", "Ge", "Ge", "Ge", "Ge", "Ge", "Ge", "Ge", "Ge", "Ge", "Ge", "Ge", "Ge", "Ge", "Ge", "Ge", "Ge", "Ge", "Ge", "Ge", "Ge", "Ge", "Ge", "Ge", "Ge", "Ge", "Ge", "Ge", "Ge", "Ge", "Ge", "Ge", "Ge", "Ge", "Ge", "Ge", "Ge", "Ge", "Ge", "Ge", "Ge", "Ge", "Ge", "Ge", "Zn", "Ge", "Zn", "Ge", "Ge", "Zn", "Zn", "Zn", "Ge", "Zn", "Zn", "Zn", "Ge", "Nb", "Ge", "Zn", "Zn", "Nb", "Nb", "Nb", "Zn", "Nb", "Nb", "Nb", "Nb", "Zn", "Zn", "Zn", "Zn", "Zn", "Zn", "Zn", "Zn", "Zn", "Zn", "Zn", "Zn", "Zn", "Zn", "Zn", "Zn", "Zn", "Zn", "Zn", "Zn", "Zn", "Zn", "Zn", "Zn", "Nb", "Nb", "Nb", "Nb", "Zn", "Zn", "Zn", "Zn", "Zn", "Zn", "Zn", "Zn", "Zn", "Zn", "Zn", "Zn", "Nb", "Nb", "Nb", "Nb"], "cartesian_positions_angstrom": [[-7.053, -1.972, -15.607], [-3.527, 4.057, -15.555], [-2.528, -1.156, -15.561], [-8.052, 3.243, -15.545], [-4.516, -2.893, -15.554], [-1.521, 5.849, -15.539], [-0.521, 0.632, -15.518], [-5.542, 2.331, -15.512], [-3.035, 1.48, -15.496], [-7.558, 0.608, -15.492], [-6.553, -4.626, -15.486], [-4.037, 6.69, -15.479], [-5.035, -0.285, -15.445], [-2.027, 8.457, -15.4], [-1.019, 3.231, -15.407], [-6.038, 4.941, -15.345], [-6.083, -3.031, -13.324], [-2.043, 0.192, -13.281], [-3.017, 5.4, -13.276], [-7.116, 2.162, -13.236], [-4.551, 1.218, -13.216], [-6.623, -0.438, -13.142], [-3.558, 8.013, -13.107], [-8.557, -2.265, -13.085], [-4.06, -1.405, -13.037], [-2.533, 2.759, -13.076], [-9.108, 0.299, -13.04], [-9.572, 2.912, -13.007], [-7.645, 4.793, -12.982], [-5.073, 3.865, -12.981], [-5.572, 6.439, -12.953], [-8.087, -4.893, -12.962], [-3.644, 6.534, -11.013], [-6.027, -3.515, -10.985], [-3.517, 0.654, -10.976], [-7.756, 0.812, -10.978], [-5.68, 2.365, -10.952], [-2.421, 4.263, -10.936], [-0.96, 0.145, -10.899], [-8.023, 0.033, -8.707], [-2.043, 10.397, -8.686], [-2.014, 3.464, -8.685], [-3.989, 6.952, -8.678], [-4.003, 0.031, -8.662], [-5.95, 3.409, -8.646], [-6.01, -3.518, -8.572], [-8.025, 4.553, -7.844], [-8.053, -2.297, -7.828], [-3.97, -2.303, -7.824], [-2.002, 8.1, -7.783], [-3.981, 4.649, -7.777], [-1.994, 1.16, -7.761], [-6.022, 1.113, -7.743], [-8.027, -2.317, -5.325], [-2.007, 8.11, -5.325], [-6.02, 1.158, -5.325], [-8.027, 4.634, -5.325], [-2.007, 1.158, -5.325], [-4.013, 4.634, -5.325], [-4.013, -2.317, -5.325], [-6.02, -1.158, -4.506], [-8.027, 2.317, -4.506], [-4.013, 2.317, -4.506], [-6.02, 5.793, -4.506], [-8.027, -4.634, -4.506], [-2.007, 5.793, -4.506], [-2.007, -1.158, -4.506], [-6.02, -1.158, -2.048], [-8.027, 2.317, -2.048], [-4.013, 2.317, -2.048], [-6.02, 5.793, -2.048], [-8.027, -4.634, -2.048], [-2.007, 5.793, -2.048], [-2.007, -1.158, -2.048], [-4.013, 0.0, -1.229], [-6.02, 3.476, -1.229], [-2.007, 3.476, -1.229], [-4.013, 6.951, -1.229], [-6.02, -3.476, -1.229], [-8.027, 0.0, -1.229], [-2.007, 10.427, -1.229], [-4.013, 0.0, 1.229], [-6.02, 3.476, 1.229], [-2.007, 3.476, 1.229], [-4.013, 6.951, 1.229], [-6.02, -3.476, 1.229], [-8.027, 0.0, 1.229], [0.0, 0.0, 1.229], [-2.007, 1.158, 2.048], [-4.013, 4.634, 2.048], [-8.027, -2.317, 2.048], [-2.007, 8.11, 2.048], [-4.013, -2.317, 2.048], [-6.02, 1.158, 2.048], [-8.027, 4.634, 2.048], [-2.007, 1.158, 4.506], [-4.013, 4.634, 4.506], [-8.027, -2.317, 4.506], [-2.007, 8.11, 4.506], [-4.013, -2.317, 4.506], [-6.02, 1.158, 4.506], [-8.027, 4.634, 4.506], [-8.027, -4.634, 5.325], [-2.007, 5.793, 5.325], [-6.02, -1.158, 5.325], [-8.027, 2.317, 5.325], [-2.007, -1.158, 5.325], [-4.013, 2.317, 5.325], [-6.02, 5.793, 5.325], [-6.024, -1.164, 7.714], [-8.036, -4.638, 7.772], [-2.018, -1.16, 7.768], [-4.059, 2.334, 7.805], [-8.021, 2.385, 7.82], [-2.057, 5.811, 7.858], [-5.976, 5.794, 7.852], [-8.015, 0.02, 8.553], [-6.022, -3.473, 8.575], [-4.051, -0.01, 8.606], [-2.007, 3.45, 8.632], [-0.056, 0.043, 8.686], [-6.014, 3.472, 8.772], [-4.01, 7.022, 8.781], [-7.24, 0.028, 10.859], [-4.843, -0.738, 10.882], [-3.638, 8.135, 10.921], [-5.442, -3.272, 10.945], [-6.027, 2.494, 10.979], [-0.885, 0.462, 11.029], [-1.819, 2.953, 11.057], [-7.666, -3.578, 12.77], [-4.201, 2.452, 12.907], [-7.106, -6.093, 12.925], [-4.642, 5.066, 12.916], [-2.611, 6.77, 12.978], [-8.284, -1.074, 12.964], [-3.701, -0.062, 13.03], [-8.743, 1.671, 13.1], [-6.307, 0.816, 13.117], [-3.136, -2.645, 13.152], [-6.68, 3.467, 13.175], [-5.751, -1.81, 13.227], [-7.04, 6.061, 13.211], [-3.13, 9.391, 13.215], [-2.254, 4.199, 13.254], [-1.63, 1.595, 13.289], [-4.218, 6.545, 15.389], [-7.258, -2.143, 15.372], [-3.233, 1.347, 15.383], [-8.239, 3.078, 15.392], [-6.751, -4.74, 15.365], [-5.732, 2.223, 15.438], [-5.23, -0.389, 15.427], [-1.71, 5.703, 15.455], [-7.736, 0.453, 15.467], [-0.695, 0.47, 15.476], [-1.208, 3.074, 15.478], [-3.742, 3.932, 15.488], [-2.712, -1.247, 15.496], [-6.225, 4.815, 15.511], [-2.21, 8.272, 15.524], [-4.733, -2.992, 15.526], [-7.737, 4.525, 17.708], [-3.725, 7.989, 17.729], [-6.73, -0.697, 17.701], [-2.718, 2.777, 17.721], [-7.235, 1.924, 17.706], [-3.222, 5.398, 17.725], [-6.236, -3.289, 17.71], [-2.214, 0.193, 17.713], [-9.725, 2.791, 17.727], [-5.711, 6.265, 17.736], [-8.726, -2.423, 17.721], [-4.72, 1.051, 17.7], [-9.236, 0.18, 17.766], [-5.227, 3.652, 17.765], [-8.227, -5.028, 17.738], [-4.221, -1.552, 17.75], [-8.74, 1.643, 20.037], [-4.72, 5.122, 20.041], [-7.736, -3.572, 20.026], [-3.714, -0.095, 19.992], [-8.227, -0.986, 20.026], [-4.221, 2.492, 20.031], [-7.224, -6.196, 20.02], [-3.214, -2.73, 20.042], [-2.727, 6.84, 20.053], [-6.738, 3.37, 20.036], [-1.714, 1.628, 20.015], [-5.738, -1.85, 20.016], [-2.221, 4.231, 19.993], [-6.234, 0.769, 19.968], [-1.213, -0.981, 19.984], [-5.234, -4.45, 19.991]]}, "structure_relaxed_in_r2scan": {"lattice_angstrom": [[-2.007, 10.427, 0.0], [-8.027, -6.951, 0.0], [1.834, 1.634, 37.827]], "species": ["Zn", "Zn", "Zn", "Zn", "Zn", "Zn", "Zn", "Zn", "Zn", "Zn", "Zn", "Zn", "Nb", "Nb", "Nb", "Nb", "Nb", "Nb", "Nb", "Nb", "Zn", "Zn", "Zn", "Ge", "Ge", "Zn", "Zn", "Ge", "Zn", "Ge", "Zn", "Zn", "Zn", "Ge", "Zn", "Zn", "Ge", "Zn", "Zn", "Ge", "Ge", "Ge", "Ge", "Ge", "Ge", "Ge", "Ge", "Ge", "Ge", "Ge", "Ge", "Ge", "Ge", "Ge", "Ge", "Ge", "Ge", "Ge", "Ge", "Ge", "Ge", "Ge", "Ge", "Ge", "Ge", "Ge", "Ge", "Ge", "Ge", "Ge", "Ge", "Ge", "Ge", "Ge", "Ge", "Ge", "Ge", "Ge", "Ge", "Ge", "Ge", "Ge", "Ge", "Ge", "Ge", "Ge", "Ge", "Ge", "Ge", "Ge", "Ge", "Ge", "Ge", "Ge", "Ge", "Ge", "Ge", "Ge", "Ge", "Ge", "Ge", "Ge", "Ge", "Ge", "Ge", "Ge", "Ge", "Ge", "Ge", "Ge", "Ge", "Ge", "Ge", "Ge", "Ge", "Ge", "Ge", "Ge", "Ge", "Ge", "Ge", "Ge", "Ge", "Ge", "Ge", "Zn", "Ge", "Zn", "Ge", "Ge", "Zn", "Zn", "Zn", "Ge", "Zn", "Zn", "Zn", "Ge", "Nb", "Ge", "Zn", "Zn", "Nb", "Nb", "Nb", "Zn", "Nb", "Nb", "Nb", "Nb", "Zn", "Zn", "Zn", "Zn", "Zn", "Zn", "Zn", "Zn", "Zn", "Zn", "Zn", "Zn", "Zn", "Zn", "Zn", "Zn", "Zn", "Zn", "Zn", "Zn", "Zn", "Zn", "Zn", "Zn", "Nb", "Nb", "Nb", "Nb", "Zn", "Zn", "Zn", "Zn", "Zn", "Zn", "Zn", "Zn", "Zn", "Zn", "Zn", "Zn", "Nb", "Nb", "Nb", "Nb"], "cartesian_positions_angstrom": [[-7.054, -2.002, -15.605], [-3.533, 4.041, -15.573], [-2.535, -1.172, -15.592], [-8.05, 3.2, -15.567], [-4.534, -2.92, -15.566], [-1.526, 5.811, -15.563], [-0.534, 0.6, -15.551], [-5.552, 2.296, -15.527], [-3.044, 1.458, -15.511], [-7.556, 0.578, -15.5], [-6.56, -4.657, -15.49], [-4.051, 6.661, -15.503], [-5.04, -0.304, -15.451], [-2.032, 8.412, -15.452], [-1.022, 3.2, -15.437], [-6.051, 4.906, -15.365], [-6.084, -3.072, -13.294], [-2.037, 0.18, -13.284], [-3.012, 5.388, -13.27], [-7.103, 2.16, -13.174], [-4.56, 1.19, -13.108], [-6.592, -0.458, -13.088], [-3.551, 7.987, -13.108], [-8.556, -2.294, -13.137], [-4.056, -1.446, -13.113], [-2.551, 2.733, -13.077], [-9.105, 0.271, -13.065], [-9.594, 2.86, -13.171], [-7.628, 4.783, -12.934], [-5.004, 3.815, -13.076], [-5.552, 6.403, -12.986], [-8.098, -4.916, -12.99], [-3.642, 6.536, -10.987], [-6.038, -3.532, -10.939], [-3.331, 0.28, -10.968], [-7.683, 0.661, -10.968], [-6.476, 3.045, -10.923], [-2.337, 4.255, -10.928], [-0.746, 0.178, -10.951], [-8.038, 0.015, -8.682], [-2.042, 10.419, -8.666], [-2.012, 3.461, -8.672], [-4.001, 6.975, -8.666], [-4.011, 0.038, -8.672], [-5.998, 3.466, -8.528], [-6.014, -3.497, -8.502], [-8.07, 4.586, -7.784], [-8.067, -2.295, -7.805], [-3.969, -2.276, -7.806], [-2.005, 8.114, -7.784], [-3.959, 4.679, -7.777], [-2.012, 1.158, -7.76], [-6.028, 1.111, -7.772], [-8.027, -2.317, -5.325], [-2.007, 8.11, -5.325], [-6.02, 1.158, -5.325], [-8.027, 4.634, -5.325], [-2.007, 1.158, -5.325], [-4.013, 4.634, -5.325], [-4.013, -2.317, -5.325], [-6.02, -1.158, -4.506], [-8.027, 2.317, -4.506], [-4.013, 2.317, -4.506], [-6.02, 5.793, -4.506], [-8.027, -4.634, -4.506], [-2.007, 5.793, -4.506], [-2.007, -1.158, -4.506], [-6.02, -1.158, -2.048], [-8.027, 2.317, -2.048], [-4.013, 2.317, -2.048], [-6.02, 5.793, -2.048], [-8.027, -4.634, -2.048], [-2.007, 5.793, -2.048], [-2.007, -1.158, -2.048], [-4.013, 0.0, -1.229], [-6.02, 3.476, -1.229], [-2.007, 3.476, -1.229], [-4.013, 6.951, -1.229], [-6.02, -3.476, -1.229], [-8.027, 0.0, -1.229], [-2.007, 10.427, -1.229], [-4.013, 0.0, 1.229], [-6.02, 3.476, 1.229], [-2.007, 3.476, 1.229], [-4.013, 6.951, 1.229], [-6.02, -3.476, 1.229], [-8.027, 0.0, 1.229], [0.0, 0.0, 1.229], [-2.007, 1.158, 2.048], [-4.013, 4.634, 2.048], [-8.027, -2.317, 2.048], [-2.007, 8.11, 2.048], [-4.013, -2.317, 2.048], [-6.02, 1.158, 2.048], [-8.027, 4.634, 2.048], [-2.007, 1.158, 4.506], [-4.013, 4.634, 4.506], [-8.027, -2.317, 4.506], [-2.007, 8.11, 4.506], [-4.013, -2.317, 4.506], [-6.02, 1.158, 4.506], [-8.027, 4.634, 4.506], [-8.027, -4.634, 5.325], [-2.007, 5.793, 5.325], [-6.02, -1.158, 5.325], [-8.027, 2.317, 5.325], [-2.007, -1.158, 5.325], [-4.013, 2.317, 5.325], [-6.02, 5.793, 5.325], [-6.027, -1.165, 7.705], [-8.014, -4.636, 7.783], [-2.051, -1.194, 7.773], [-4.077, 2.318, 7.8], [-8.002, 2.358, 7.806], [-2.064, 5.812, 7.819], [-5.991, 5.783, 7.828], [-8.023, -0.006, 8.521], [-6.009, -3.462, 8.572], [-4.061, -0.019, 8.602], [-2.003, 3.448, 8.558], [-0.052, 0.008, 8.603], [-6.02, 3.481, 8.754], [-4.022, 6.976, 8.753], [-7.218, 0.01, 10.82], [-4.862, -0.749, 10.857], [-3.692, 7.893, 10.962], [-5.435, -3.273, 10.946], [-6.064, 2.523, 10.954], [-0.601, 0.008, 11.013], [-1.897, 3.582, 10.984], [-7.679, -3.589, 12.919], [-4.247, 2.456, 12.973], [-7.079, -6.079, 12.948], [-4.645, 5.072, 13.008], [-2.595, 6.774, 13.098], [-8.284, -1.075, 12.977], [-3.729, -0.063, 13.008], [-8.741, 1.657, 13.166], [-6.343, 0.812, 13.076], [-3.148, -2.65, 13.213], [-6.708, 3.472, 13.143], [-5.745, -1.797, 13.242], [-7.051, 6.073, 13.223], [-3.145, 9.376, 13.204], [-2.272, 4.204, 13.272], [-1.721, 1.602, 12.89], [-4.216, 6.552, 15.435], [-7.235, -2.133, 15.418], [-3.182, 1.344, 15.334], [-8.235, 3.078, 15.417], [-6.73, -4.735, 15.416], [-5.717, 2.211, 15.426], [-5.203, -0.382, 15.425], [-1.701, 5.692, 15.507], [-7.722, 0.457, 15.484], [-0.682, 0.504, 15.415], [-1.178, 3.063, 15.458], [-3.733, 3.928, 15.535], [-2.698, -1.245, 15.535], [-6.223, 4.81, 15.532], [-2.206, 8.278, 15.559], [-4.731, -2.999, 15.559], [-7.728, 4.524, 17.73], [-3.716, 7.99, 17.758], [-6.718, -0.691, 17.723], [-2.704, 2.776, 17.721], [-7.222, 1.926, 17.721], [-3.212, 5.405, 17.757], [-6.224, -3.287, 17.743], [-2.207, 0.202, 17.72], [-9.723, 2.799, 17.738], [-5.702, 6.268, 17.766], [-8.723, -2.426, 17.74], [-4.705, 1.055, 17.692], [-9.22, 0.184, 17.786], [-5.215, 3.651, 17.792], [-8.221, -5.029, 17.744], [-4.213, -1.548, 17.769], [-8.731, 1.644, 20.057], [-4.713, 5.121, 20.066], [-7.73, -3.569, 20.047], [-3.709, -0.093, 20.032], [-8.22, -0.984, 20.042], [-4.208, 2.489, 20.05], [-7.221, -6.191, 20.03], [-3.213, -2.722, 20.068], [-2.722, 6.841, 20.072], [-6.729, 3.367, 20.044], [-1.717, 1.632, 20.028], [-5.728, -1.848, 20.042], [-2.215, 4.234, 20.019], [-6.223, 0.77, 19.987], [-1.208, -0.975, 20.001], [-5.223, -4.451, 20.019]]}}, {"contact_face": "(111)", "contact_strains_percent": [-3.8, -3.8], "area_angstrom2": 97.6, "formula": "Ge98Nb24Zn73", "electron_barrier_eV": 0.6, "hole_barrier_eV": 0.05, "interface_energy_J_per_m2": 0.9, "k_mesh": [4, 4, 1], "largest_force_eV_per_angstrom": 0.048, "relaxation_settled": true, "thickest_mixed_layer_angstrom": 2.2, "contact_atoms": 97, "contact_atoms_over_3.6_angstrom_from_the_semiconductors": 49, "structure_from_the_learned_potential": {"lattice_angstrom": [[-2.007, 10.427, 0.0], [-8.027, -6.951, 0.0], [-1.681, -2.861, 37.693]], "species": ["Zn", "Zn", "Zn", "Zn", "Zn", "Zn", "Zn", "Zn", "Zn", "Zn", "Zn", "Zn", "Nb", "Nb", "Nb", "Nb", "Nb", "Zn", "Nb", "Nb", "Nb", "Zn", "Zn", "Zn", "Zn", "Ge", "Zn", "Zn", "Ge", "Ge", "Zn", "Zn", "Ge", "Ge", "Ge", "Ge", "Zn", "Zn", "Zn", "Ge", "Ge", "Ge", "Ge", "Ge", "Ge", "Ge", "Ge", "Ge", "Ge", "Ge", "Ge", "Ge", "Ge", "Ge", "Ge", "Ge", "Ge", "Ge", "Ge", "Ge", "Ge", "Ge", "Ge", "Ge", "Ge", "Ge", "Ge", "Ge", "Ge", "Ge", "Ge", "Ge", "Ge", "Ge", "Ge", "Ge", "Ge", "Ge", "Ge", "Ge", "Ge", "Ge", "Ge", "Ge", "Ge", "Ge", "Ge", "Ge", "Ge", "Ge", "Ge", "Ge", "Ge", "Ge", "Ge", "Ge", "Ge", "Ge", "Ge", "Ge", "Ge", "Ge", "Ge", "Ge", "Ge", "Ge", "Ge", "Ge", "Ge", "Ge", "Ge", "Ge", "Ge", "Ge", "Ge", "Ge", "Ge", "Ge", "Ge", "Ge", "Ge", "Ge", "Ge", "Zn", "Ge", "Zn", "Ge", "Zn", "Ge", "Ge", "Zn", "Zn", "Zn", "Zn", "Zn", "Zn", "Ge", "Zn", "Zn", "Ge", "Zn", "Ge", "Zn", "Nb", "Nb", "Nb", "Nb", "Nb", "Nb", "Nb", "Nb", "Zn", "Zn", "Zn", "Zn", "Zn", "Zn", "Zn", "Zn", "Zn", "Zn", "Zn", "Zn", "Zn", "Zn", "Zn", "Zn", "Zn", "Zn", "Zn", "Zn", "Nb", "Nb", "Nb", "Nb", "Zn", "Zn", "Zn", "Zn", "Zn", "Zn", "Zn", "Zn", "Zn", "Zn", "Zn", "Zn", "Nb", "Nb", "Nb", "Nb", "Zn", "Zn", "Zn", "Zn"], "cartesian_positions_angstrom": [[-4.696, 4.939, -15.467], [-7.721, -3.756, -15.479], [-5.708, -2.021, -15.448], [-5.183, 7.541, -15.437], [-2.693, 6.694, -15.425], [-1.691, 1.46, -15.426], [-9.17, 4.031, -15.404], [-6.685, 3.199, -15.39], [-8.707, 1.454, -15.39], [-4.178, 2.31, -15.373], [-8.184, -1.169, -15.367], [-3.679, -0.262, -15.329], [-6.186, 0.574, -15.333], [-3.187, 9.301, -15.322], [-2.199, 4.081, -15.339], [-7.198, 5.804, -15.22], [-8.146, -5.234, -13.214], [-7.226, 1.804, -13.205], [-9.263, -0.036, -13.118], [-4.272, -1.852, -13.132], [-5.123, 3.604, -13.12], [-3.718, 7.86, -13.116], [-2.628, 2.464, -13.13], [-9.704, 2.565, -12.971], [-4.729, 0.897, -12.975], [-6.328, -3.478, -12.998], [-8.688, -2.635, -12.98], [-6.756, -0.83, -12.896], [-3.077, 5.156, -12.89], [-5.676, 6.084, -12.872], [-2.153, -0.037, -12.803], [-7.718, 4.315, -12.621], [-3.976, -0.588, -10.969], [-8.0, 0.614, -10.955], [-8.136, -6.15, -10.961], [-6.305, 2.78, -10.938], [-2.718, 7.118, -10.886], [-3.55, 3.264, -10.886], [-5.128, -2.886, -10.813], [-2.117, 3.435, -8.839], [-3.969, 6.929, -8.771], [-5.99, -3.483, -8.687], [-0.015, 0.036, -8.646], [-8.0, 0.014, -8.577], [-3.972, -0.05, -8.58], [-6.044, 3.443, -8.56], [-8.076, -2.37, -7.899], [-3.99, 4.648, -7.797], [-2.026, 8.107, -7.785], [-2.009, 1.207, -7.792], [-8.044, 4.653, -7.792], [-3.973, -2.375, -7.772], [-5.987, 1.128, -7.747], [-8.027, -2.317, -5.325], [-2.007, 8.11, -5.325], [-6.02, 1.158, -5.325], [-8.027, 4.634, -5.325], [-2.007, 1.158, -5.325], [-4.013, 4.634, -5.325], [-4.013, -2.317, -5.325], [-6.02, -1.158, -4.506], [-8.027, 2.317, -4.506], [-4.013, 2.317, -4.506], [-6.02, 5.793, -4.506], [-8.027, -4.634, -4.506], [-2.007, 5.793, -4.506], [-2.007, -1.158, -4.506], [-6.02, -1.158, -2.048], [-8.027, 2.317, -2.048], [-4.013, 2.317, -2.048], [-6.02, 5.793, -2.048], [-8.027, -4.634, -2.048], [-2.007, 5.793, -2.048], [-2.007, -1.158, -2.048], [-4.013, 0.0, -1.229], [-6.02, 3.476, -1.229], [-2.007, 3.476, -1.229], [-4.013, 6.951, -1.229], [-6.02, -3.476, -1.229], [-8.027, 0.0, -1.229], [-2.007, 10.427, -1.229], [-4.013, 0.0, 1.229], [-6.02, 3.476, 1.229], [-2.007, 3.476, 1.229], [-4.013, 6.951, 1.229], [-6.02, -3.476, 1.229], [-8.027, 0.0, 1.229], [0.0, 0.0, 1.229], [-2.007, 1.158, 2.048], [-4.013, 4.634, 2.048], [-8.027, -2.317, 2.048], [-2.007, 8.11, 2.048], [-4.013, -2.317, 2.048], [-6.02, 1.158, 2.048], [-8.027, 4.634, 2.048], [-2.007, 1.158, 4.506], [-4.013, 4.634, 4.506], [-8.027, -2.317, 4.506], [-2.007, 8.11, 4.506], [-4.013, -2.317, 4.506], [-6.02, 1.158, 4.506], [-8.027, 4.634, 4.506], [-8.027, -4.634, 5.325], [-2.007, 5.793, 5.325], [-6.02, -1.158, 5.325], [-8.027, 2.317, 5.325], [-2.007, -1.158, 5.325], [-4.013, 2.317, 5.325], [-6.02, 5.793, 5.325], [-2.012, 5.735, 7.777], [-6.047, -1.159, 7.783], [-8.072, 2.346, 7.769], [-8.078, -4.645, 7.788], [-1.971, -1.139, 7.802], [-4.038, 2.344, 7.843], [-6.034, 5.78, 7.825], [-8.076, 0.013, 8.586], [-4.031, -0.026, 8.61], [-3.959, 6.958, 8.645], [-6.041, -3.457, 8.656], [-2.03, 3.46, 8.719], [-6.076, 3.44, 8.728], [-0.001, 0.021, 8.714], [-5.95, 4.866, 10.979], [-4.331, -0.663, 10.949], [-6.736, 2.46, 11.014], [-3.126, 7.035, 10.972], [-1.587, 2.835, 10.974], [-8.474, 0.503, 10.973], [-5.144, -3.214, 10.971], [-0.31, 0.632, 11.013], [-3.934, 5.192, 12.86], [-2.781, 0.001, 12.954], [-5.466, 0.908, 12.892], [-6.323, 6.126, 13.163], [-6.838, -3.429, 12.963], [-3.474, 2.572, 13.039], [-7.334, -0.841, 12.982], [-7.912, 1.744, 13.162], [-8.393, 4.386, 13.086], [-4.368, 7.891, 13.124], [-1.301, 4.386, 13.115], [-2.41, 9.549, 13.16], [-1.883, 6.872, 13.165], [-4.86, -1.67, 13.181], [-0.872, 1.822, 13.292], [-5.894, 3.504, 13.375], [-3.875, 1.189, 15.338], [-4.854, 6.396, 15.4], [-7.88, -2.284, 15.365], [-8.866, 2.958, 15.419], [-5.369, -3.151, 15.456], [-2.855, 8.145, 15.448], [-8.374, 0.321, 15.455], [-5.89, -0.528, 15.447], [-3.341, -1.412, 15.453], [-1.366, 0.304, 15.486], [-6.381, 2.031, 15.53], [-2.373, 5.53, 15.522], [-7.358, -4.866, 15.536], [-4.347, 3.806, 15.549], [-6.864, 4.69, 15.577], [-1.871, 2.932, 15.564], [-7.386, 3.219, 17.763], [-3.364, 6.703, 17.736], [-6.376, -1.988, 17.712], [-2.372, 1.475, 17.728], [-7.874, -6.34, 17.747], [-3.859, -2.859, 17.72], [-8.874, -1.128, 17.727], [-4.858, 2.336, 17.736], [-6.883, 0.61, 17.77], [-2.861, 4.095, 17.794], [-5.87, -4.589, 17.791], [-1.855, -1.126, 17.756], [-9.382, 1.491, 17.729], [-5.361, 4.984, 17.764], [-8.374, -3.708, 17.747], [-4.367, -0.248, 17.706], [-5.362, 0.905, 20.029], [-1.345, 4.388, 20.052], [-6.366, 6.13, 20.055], [-2.339, 9.598, 20.051], [-7.892, 1.789, 20.052], [-3.869, 5.269, 20.045], [-6.876, -3.429, 20.044], [-2.877, 0.047, 20.014], [-4.877, -1.703, 20.007], [-0.861, 1.785, 19.998], [-5.866, 3.518, 20.006], [-1.853, 6.986, 20.01], [-7.377, -0.828, 20.052], [-3.364, 2.644, 20.047], [-8.387, 4.368, 20.062], [-4.366, 7.86, 20.039]]}, "structure_relaxed_in_r2scan": {"lattice_angstrom": [[-2.007, 10.427, 0.0], [-8.027, -6.951, 0.0], [-1.681, -2.878, 37.724]], "species": ["Zn", "Zn", "Zn", "Zn", "Zn", "Zn", "Zn", "Zn", "Zn", "Zn", "Zn", "Zn", "Nb", "Nb", "Nb", "Nb", "Nb", "Zn", "Nb", "Nb", "Nb", "Zn", "Zn", "Zn", "Zn", "Ge", "Zn", "Zn", "Ge", "Ge", "Zn", "Zn", "Ge", "Ge", "Ge", "Ge", "Zn", "Zn", "Zn", "Ge", "Ge", "Ge", "Ge", "Ge", "Ge", "Ge", "Ge", "Ge", "Ge", "Ge", "Ge", "Ge", "Ge", "Ge", "Ge", "Ge", "Ge", "Ge", "Ge", "Ge", "Ge", "Ge", "Ge", "Ge", "Ge", "Ge", "Ge", "Ge", "Ge", "Ge", "Ge", "Ge", "Ge", "Ge", "Ge", "Ge", "Ge", "Ge", "Ge", "Ge", "Ge", "Ge", "Ge", "Ge", "Ge", "Ge", "Ge", "Ge", "Ge", "Ge", "Ge", "Ge", "Ge", "Ge", "Ge", "Ge", "Ge", "Ge", "Ge", "Ge", "Ge", "Ge", "Ge", "Ge", "Ge", "Ge", "Ge", "Ge", "Ge", "Ge", "Ge", "Ge", "Ge", "Ge", "Ge", "Ge", "Ge", "Ge", "Ge", "Ge", "Ge", "Ge", "Ge", "Zn", "Ge", "Zn", "Ge", "Zn", "Ge", "Ge", "Zn", "Zn", "Zn", "Zn", "Zn", "Zn", "Ge", "Zn", "Zn", "Ge", "Zn", "Ge", "Zn", "Nb", "Nb", "Nb", "Nb", "Nb", "Nb", "Nb", "Nb", "Zn", "Zn", "Zn", "Zn", "Zn", "Zn", "Zn", "Zn", "Zn", "Zn", "Zn", "Zn", "Zn", "Zn", "Zn", "Zn", "Zn", "Zn", "Zn", "Zn", "Nb", "Nb", "Nb", "Nb", "Zn", "Zn", "Zn", "Zn", "Zn", "Zn", "Zn", "Zn", "Zn", "Zn", "Zn", "Zn", "Nb", "Nb", "Nb", "Nb", "Zn", "Zn", "Zn", "Zn"], "cartesian_positions_angstrom": [[-4.701, 4.928, -15.529], [-7.728, -3.759, -15.487], [-5.71, -1.985, -15.459], [-5.181, 7.566, -15.474], [-2.693, 6.719, -15.446], [-1.695, 1.478, -15.429], [-9.183, 4.054, -15.412], [-6.71, 3.209, -15.354], [-8.708, 1.478, -15.371], [-4.183, 2.336, -15.422], [-8.191, -1.14, -15.404], [-3.694, -0.254, -15.362], [-6.199, 0.616, -15.3], [-3.197, 9.321, -15.342], [-2.192, 4.105, -15.354], [-7.192, 5.824, -15.254], [-8.148, -5.224, -13.18], [-7.181, 1.738, -12.9], [-9.257, -0.04, -13.113], [-4.245, -1.838, -13.12], [-5.103, 3.606, -13.123], [-3.698, 7.885, -13.134], [-2.629, 2.459, -13.168], [-9.674, 2.576, -12.998], [-4.703, 0.9, -12.989], [-6.307, -3.478, -13.058], [-8.691, -2.642, -12.935], [-6.726, -0.85, -12.985], [-3.078, 5.165, -12.984], [-5.664, 6.095, -12.981], [-2.139, -0.035, -12.806], [-7.712, 4.294, -12.775], [-3.955, -0.613, -10.963], [-8.19, 0.223, -10.912], [-8.184, -6.122, -10.931], [-6.032, 3.079, -10.899], [-2.843, 6.958, -10.9], [-3.31, 3.424, -10.93], [-5.227, -2.898, -10.844], [-2.113, 3.463, -8.785], [-4.001, 6.904, -8.75], [-6.01, -3.466, -8.678], [-0.036, 0.012, -8.621], [-8.024, 0.002, -8.508], [-3.977, -0.055, -8.577], [-6.058, 3.446, -8.49], [-8.076, -2.383, -7.853], [-3.993, 4.643, -7.761], [-2.063, 8.09, -7.779], [-2.018, 1.208, -7.793], [-8.069, 4.664, -7.792], [-3.987, -2.385, -7.767], [-5.991, 1.113, -7.758], [-8.027, -2.317, -5.325], [-2.007, 8.11, -5.325], [-6.02, 1.158, -5.325], [-8.027, 4.634, -5.325], [-2.007, 1.158, -5.325], [-4.013, 4.634, -5.325], [-4.013, -2.317, -5.325], [-6.02, -1.158, -4.506], [-8.027, 2.317, -4.506], [-4.013, 2.317, -4.506], [-6.02, 5.793, -4.506], [-8.027, -4.634, -4.506], [-2.007, 5.793, -4.506], [-2.007, -1.158, -4.506], [-6.02, -1.158, -2.048], [-8.027, 2.317, -2.048], [-4.013, 2.317, -2.048], [-6.02, 5.793, -2.048], [-8.027, -4.634, -2.048], [-2.007, 5.793, -2.048], [-2.007, -1.158, -2.048], [-4.013, 0.0, -1.229], [-6.02, 3.476, -1.229], [-2.007, 3.476, -1.229], [-4.013, 6.951, -1.229], [-6.02, -3.476, -1.229], [-8.027, 0.0, -1.229], [-2.007, 10.427, -1.229], [-4.013, 0.0, 1.229], [-6.02, 3.476, 1.229], [-2.007, 3.476, 1.229], [-4.013, 6.951, 1.229], [-6.02, -3.476, 1.229], [-8.027, 0.0, 1.229], [0.0, 0.0, 1.229], [-2.007, 1.158, 2.048], [-4.013, 4.634, 2.048], [-8.027, -2.317, 2.048], [-2.007, 8.11, 2.048], [-4.013, -2.317, 2.048], [-6.02, 1.158, 2.048], [-8.027, 4.634, 2.048], [-2.007, 1.158, 4.506], [-4.013, 4.634, 4.506], [-8.027, -2.317, 4.506], [-2.007, 8.11, 4.506], [-4.013, -2.317, 4.506], [-6.02, 1.158, 4.506], [-8.027, 4.634, 4.506], [-8.027, -4.634, 5.325], [-2.007, 5.793, 5.325], [-6.02, -1.158, 5.325], [-8.027, 2.317, 5.325], [-2.007, -1.158, 5.325], [-4.013, 2.317, 5.325], [-6.02, 5.793, 5.325], [-2.017, 5.728, 7.753], [-6.052, -1.158, 7.777], [-8.076, 2.342, 7.758], [-8.068, -4.654, 7.787], [-1.971, -1.146, 7.789], [-4.028, 2.342, 7.827], [-6.032, 5.764, 7.824], [-8.09, 0.002, 8.547], [-4.026, -0.032, 8.582], [-3.958, 6.95, 8.614], [-6.024, -3.457, 8.628], [-2.017, 3.463, 8.689], [-6.076, 3.42, 8.709], [-0.004, 0.006, 8.702], [-5.877, 4.866, 10.987], [-4.307, -0.65, 10.944], [-6.685, 2.478, 11.017], [-3.107, 7.022, 10.944], [-1.583, 2.878, 10.955], [-8.382, 0.525, 10.942], [-5.114, -3.213, 10.949], [-0.374, 0.581, 11.005], [-3.914, 5.201, 12.97], [-2.775, 0.01, 12.99], [-5.45, 0.916, 12.94], [-6.344, 6.131, 13.196], [-6.831, -3.43, 12.974], [-3.468, 2.582, 13.058], [-7.326, -0.835, 12.964], [-7.904, 1.752, 13.171], [-8.389, 4.401, 13.098], [-4.359, 7.875, 13.116], [-1.288, 4.393, 13.117], [-2.401, 9.571, 13.168], [-1.866, 6.884, 13.116], [-4.856, -1.668, 13.157], [-0.867, 1.829, 13.267], [-5.894, 3.515, 13.353], [-3.86, 1.208, 15.355], [-4.848, 6.426, 15.411], [-7.876, -2.268, 15.356], [-8.859, 2.969, 15.424], [-5.36, -3.124, 15.454], [-2.844, 8.149, 15.447], [-8.369, 0.334, 15.452], [-5.876, -0.515, 15.448], [-3.337, -1.39, 15.449], [-1.358, 0.318, 15.506], [-6.369, 2.054, 15.528], [-2.361, 5.562, 15.533], [-7.358, -4.863, 15.542], [-4.343, 3.825, 15.543], [-6.851, 4.698, 15.578], [-1.859, 2.935, 15.56], [-7.387, 3.22, 17.762], [-3.357, 6.702, 17.755], [-6.382, -1.988, 17.721], [-2.364, 1.477, 17.744], [-7.873, -6.335, 17.761], [-3.861, -2.85, 17.73], [-8.869, -1.124, 17.75], [-4.86, 2.349, 17.743], [-6.874, 0.612, 17.767], [-2.851, 4.092, 17.797], [-5.86, -4.588, 17.793], [-1.848, -1.131, 17.756], [-9.378, 1.488, 17.728], [-5.35, 4.994, 17.761], [-8.366, -3.704, 17.752], [-4.357, -0.245, 17.706], [-5.357, 0.908, 20.024], [-1.341, 4.394, 20.075], [-6.361, 6.138, 20.053], [-2.34, 9.599, 20.059], [-7.889, 1.789, 20.048], [-3.858, 5.269, 20.064], [-6.872, -3.421, 20.064], [-2.87, 0.044, 20.033], [-4.872, -1.694, 20.016], [-0.854, 1.785, 20.016], [-5.859, 3.525, 20.009], [-1.848, 6.987, 20.044], [-7.373, -0.825, 20.072], [-3.362, 2.641, 20.057], [-8.38, 4.376, 20.065], [-4.363, 7.862, 20.05]]}}], "notes_on_the_results": {"notes": ["at hole barriers under 0.02 eV the Fermi level is inside r²SCAN's own valence band, whose holes may hold the barrier up", "in all of its cells the two crystals have mixed, so the interface isn't abrupt: the barrier there is that of the mixed layer found, and not of the contact's own crystal and face, and the interface energy includes the heat of that reaction, as far as this thin cell and short search let it go"]}, "run_times": ["structure search with the learned potential PET-MAD, 2 runs (194 to 195 atoms): 916 to 1,505 s each on 16 vCPUs (AMD EPYC).", "r²SCAN relaxation in our DFT code, 2 runs (194 to 195 atoms): 240 to 263 s each on 60 vCPUs (Intel Xeon).", "r²SCAN single point in our DFT code (194 atoms): 1,281 s on 60 vCPUs (AMD EPYC).", "r²SCAN single point in our DFT code (195 atoms): 314 s on 60 vCPUs (Intel Xeon)."]}